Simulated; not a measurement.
{"formula": "Sn2OF5", "space_group": "C2/m", "property": "Mössbauer parameters", "of": {"nucleus": "119Sn"}, "method": {"name": "r²SCAN", "program": "dft", "known_error": "In our tests its isomer shifts missed 27 measured ones by 0.12 mm/s on average, and its splittings were typically a quarter off, and too large for tin(II)."}, "notes": ["The parameters are for atoms at rest. The splitting has the sign of eQVzz, for the excited nucleus's tabulated quadrupole moment Q of −132 mb (Stone, IAEA, INDC(NDS)-0833, 2021). A site's number counts its element's sites in the structure's order.", "The isomer shift is against CaSnO₃ or SnO₂, from the density at the nucleus by a straight line that is fitted to measured shifts. How well it ranks similar crystals hasn't been tested.", "Spin–orbit coupling is left out, which can move the gradients at and beside Sn. In our tests it moved some heavy elements' by next to nothing, and Bi's in Bi₂Se₃ by over half.", "The remaining notes are on the crystal's structure and ground state.", "The gap of a halide in r²SCAN is typically 25 to 35% too narrow, by our tests."], "structure": {"cell": {"a": 9.185, "b": 6.685, "c": 8.33, "beta": 116.46}, "sites": [["Sn", "2a", 0, 0, 0], ["Sn", "2c", 0, 0, 0.5], ["Sn", "4i", 0.4718, 0, 0.1759], ["O", "4g", 0, 0.3053, 0], ["F", "4i", 0.1038, 0, 0.2609], ["F", "4i", 0.2225, 0, -0.0014], ["F", "4i", 0.2994, 0, 0.6473], ["F", "8j", 0.087, 0.2908, 0.7001]], "relaxed_in": "r²SCAN", "starting_structure": "a measured one from the Crystallography Open Database"}, "values": {"sites": {"Sn1": {"isomer_shift_mm_per_s": -0.12, "quadrupole_splitting_mm_per_s": -1.28, "Vzz_1e21_V_per_m2": 15.4, "asymmetry": 0.11, "Vzz_axis": "along a (towards a neighbouring F)"}, "Sn2": {"isomer_shift_mm_per_s": 4.69, "quadrupole_splitting_mm_per_s": -0.15, "Vzz_1e21_V_per_m2": 1.85, "asymmetry": 0.15, "Vzz_axis": "at 89° to its shortest bond (to F)"}, "Sn3": {"isomer_shift_mm_per_s": -0.11, "quadrupole_splitting_mm_per_s": -0.64, "Vzz_1e21_V_per_m2": 7.53, "asymmetry": 0.42, "Vzz_axis": "towards a neighbouring F"}}, "mean_isomer_shift_mm_per_s": 1.09}, "ground_state": {"method": "r²SCAN", "program": "dft", "energy_above_hull_meV_per_atom": 0, "magnetic_order": "none"}, "notes_on_the_results": {"notes": ["By Löwdin's projections, Sn1's valence shell holds 0.76 s and 1.26 p electrons, of which the p orbital along the axis of Vzz holds 0.39 electrons, and the two across it 0.43 each on average; Sn2's valence shell holds 1.91 s and 0.80 p electrons, of which the p orbital along the axis of Vzz holds 0.25 electrons, and the two across it 0.27 each on average; Sn3's valence shell holds 0.76 s and 1.26 p electrons, of which the p orbital along the axis of Vzz holds 0.40 electrons, and the two across it 0.43 each on average. These counts move charge from anions to cations, so they compare only between sites with like neighbours, and to about 0.03 electron. So small an imbalance says little about the gradient. In a few test crystals an s electron was worth about +3.6 mm/s of shift, and a p electron −0.4."]}, "run_times": {"this_property": ["r²SCAN single point with electric field gradients (16 atoms, 180 k-points): 7 s on 16 vCPUs (AMD EPYC).", "r²SCAN single point (16 atoms, 180 k-points): 8 s on 16 vCPUs (AMD EPYC).", "Together these used 4.0 vCPU-minutes."]}}